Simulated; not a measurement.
{"formula": "Ti4AuInN2", "space_group": "P-6m2", "property": "phonon-limited electrical resistivity", "method": {"name": "Harmonic phonons and their coupling to the electrons by linear response in PBEsol, with spin–orbit coupling, and then the Boltzmann equation, whose result our own script scales to the converged plasma energy", "program": "dft", "known_error": "In our tests on 16 heavy metals it gave 0.6 to 1.3 times the measured resistivities, and typically 0.85 times."}, "notes": ["The mesh of phonons stands for a supercell 12 Å wide. The electrons' smearing of 0.4 eV, with which the phonons were calculated, can hide a weak charge-density wave. For the sums over the Fermi surface, the phonons and their coupling were interpolated onto a much denser mesh.", "The resistivity that is given without an axis is the inverse of the conductivity's mean over directions, the mean free path is a mean too, and the plasma energy a root mean square.", "The wire is a square one along the best of three directions at right angles, whose walls scatter every electron diffusely. Wires in other directions may differ: in our two tests on cubic metals, they gave up to 7% more in NiAl, and about twice as much in ReO₃.", "Spin fluctuations are left out, and if they are strong here they would add to the resistivity.", "In our tests on 19 superconductors, which were without spin–orbit coupling, λ in PBEsol missed the value inferred from experiment by a factor of 1.4 on average.", "It's in PBEsol since we don't run r²SCAN's linear response with spin–orbit coupling."], "caution": "Some of these results are doubtful; see the notes after them.", "values": {"resistivity_300K_microohm_cm": 42, "resistivity_by_axis_300K_microohm_cm": {"a": 38, "c": 57}, "resistivity_rise_300K_percent_per_K": 0.42, "resistivity_77K_microohm_cm": 4.1, "resistivity_of_8nm_wire_along_best_of_three_axes_300K_microohm_cm": 55, "current_weighted_mean_free_path_300K_nm": 5.7, "drude_lifetime_300K_fs": 14, "electronic_thermal_conductivity_by_wiedemann_franz_300K_W_per_m_K": 17, "plasma_energy_eV": 2.8, "plasma_energy_by_axis_eV": {"a": 3.0, "c": 2.5}, "root_mean_square_fermi_speed_1e6_m_per_s": 0.28, "states_of_both_spins_at_fermi_level_per_eV_per_atom": 0.54, "electron_phonon_coupling_lambda": 0.34, "transport_electron_phonon_coupling": 0.33, "phonon_energy_below_which_half_of_the_transport_coupling_lies_meV": 31, "phonon_energy_below_which_half_of_the_resistivity_at_77K_lies_meV": 12}, "structure": {"cell": {"a": 3.057, "c": 13.673}, "sites": [["Ti", "2g", 0, 0, 0.3251], ["Ti", "2h", "1/3", "2/3", 0.1627], ["Au", "1a", 0, 0, 0], ["In", "1d", "1/3", "2/3", 0.5], ["N", "2i", "2/3", "1/3", 0.244]], "relaxed_in": "r²SCAN", "starting_structure": "a calculated one from the Open Quantum Materials Database"}, "ground_state": {"method": "r²SCAN", "program": "dft", "energy_above_hull_meV_per_atom": 18, "magnetic_order": "none"}, "notes_on_the_results": {"notes": ["The values aren't for the structure given, but for the one to which it relaxes again in PBEsol without spin–orbit coupling, where its volume is 2.1% smaller.", "In μΩ cm, the resistivity is 1207 times the transport coupling, λ_tr, over the square of the plasma energy in eV, times 0.86 for how fully 300 K excites the phonons, and times 1.00 for the rest: the current favours the states that scatter least, and the bands change within kT of the Fermi level. The rise with temperature and the value at 77 K are by Ziman's formula, which at 77 K lay 10 to 80% above the full Boltzmann equation in our tests.", "The mean free path isn't scaled to the converged plasma energy, and its convergence with the mesh for the Fermi surface wasn't checked. With an eighth of the points on the mesh for the Fermi surface, the resistivity comes out within 1%, and the wire's differs by under 1%. The full mesh's density of states is within 3% of the converged one. The phonons' own mesh wasn't refined. At q = (0, 0, 0.5) and q = (0.5, 0, 0.5) in the reciprocal axes of the cell that is given, where a distortion would double the primitive cell, the phonons are merely interpolated, so an instability there could be missed."]}, "run_times": {"this_property": ["PBEsol single point, 2 runs (8 atoms): 5 s (128 k-points) and 17 s (1,024 k-points) on 4 vCPUs (Intel Xeon).", "PBEsol relaxation (8 atoms, 432 k-points, 6 steps): 20 s on 4 vCPUs (Intel Xeon).", "PBEsol+SOC DFPT electron–phonon coupling with its ground state, Boltzmann resistivity and Eliashberg equations (8 atoms, 432 k-points, 16-point q-mesh, 8,192-point fine k- and q-mesh): 47 min on 60 vCPUs (Intel Xeon).", "Together these used 47 vCPU-hours."]}}